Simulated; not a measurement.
{"formula": "La5Ru2", "space_group": "C2/c", "property": "electric field gradients and quadrupole couplings", "method": {"name": "r²SCAN", "program": "dft", "known_error": "In our tests on 74 crystals, 83 quadrupole couplings of various elements lay typically 10% from the measured ones, and within 25% four times in five, though small ones can be far off."}, "notes": ["The gradients are for atoms at rest. Vzz is the tensor's principal value of largest size. A coupling is the size of eQVzz/h, for the isotope's tabulated quadrupole moment Q (Stone, IAEA, INDC(NDS)-0833, 2021). A site's number counts its element's sites in the structure's order."], "caution": "Some of these results are doubtful; see the notes after them.", "structure": {"cell": {"a": 16.896, "b": 6.849, "c": 7.305, "beta": 93.37}, "sites": [["La", "4e", 0, 0.073, 0.25], ["La", "8f", 0.0929, 0.3856, 0.8955], ["La", "8f", 0.2145, 0.0709, 0.3309], ["Ru", "8f", 0.1103, 0.2241, 0.5855]], "relaxed_in": "r²SCAN", "starting_structure": "a calculated one from the Materials Project"}, "values": {"sites": {"La1": {"Vzz_1e21_V_per_m2": -5.67, "asymmetry": 0.66, "Vzz_axis": "at 86° to its shortest bond (to Ru)", "isotope": "139La", "quadrupole_coupling_size_MHz": 28.2, "highest_NQR_line_MHz": 5.77}, "La2": {"Vzz_1e21_V_per_m2": 9.94, "asymmetry": 0.24, "Vzz_axis": "towards a neighbouring Ru", "isotope": "139La", "quadrupole_coupling_size_MHz": 49.5, "highest_NQR_line_MHz": 10.6}, "La3": {"Vzz_1e21_V_per_m2": -8.45, "asymmetry": 0.78, "Vzz_axis": "at 81° to its shortest bond (to Ru)", "isotope": "139La", "quadrupole_coupling_size_MHz": 42.1, "highest_NQR_line_MHz": 8.44}, "Ru": {"Vzz_1e21_V_per_m2": 11.6, "asymmetry": 0.24, "isotope": "101Ru", "quadrupole_coupling_size_MHz": 129, "highest_NQR_line_MHz": 38.3}}}, "ground_state": {"method": "r²SCAN", "program": "dft", "energy_above_hull_meV_per_atom": 6, "magnetic_order": "none"}, "notes_on_the_results": {"notes": ["At Ru, a coarser mesh of k-points may change the gradient by up to a quarter, or by 0.04 × 10²¹ V/m² where it is small."]}, "run_times": {"this_property": ["r²SCAN single point with electric field gradients, 2 runs (14 atoms): 14 s (200 k-points) and 24 s (480 k-points) on 16 vCPUs (AMD EPYC)."]}}